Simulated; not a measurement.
{"formula": "BiIn2SbTe4", "space_group": "P2/m", "property": "electric field gradients and quadrupole couplings", "method": {"name": "r²SCAN+rVV10", "program": "dft", "known_error": "In our tests on 74 crystals, 83 quadrupole couplings of various elements lay typically 10% from the measured ones, and within 25% four times in five, though small ones can be far off."}, "notes": ["The gradients are for atoms at rest. Vzz is the tensor's principal value of largest size. A coupling is the size of eQVzz/h, for the isotope's tabulated quadrupole moment Q (Stone, IAEA, INDC(NDS)-0833, 2021, and for Bi arXiv:2503.19488). A site's number counts its element's sites in the structure's order. The gradients are calculated with harder PAW data than usual, which can change the gradients at elements other than Bi by about a tenth.", "Spin–orbit coupling is left out, which can move the gradients at and beside Bi, In, Sb and Te. In our tests it moved some heavy elements' by next to nothing, and Bi's in Bi₂Se₃ by over half."], "caution": "Some of these results are doubtful; see the notes after them.", "structure": {"cell": {"a": 7.767, "b": 4.486, "c": 7.802, "beta": 109.41}, "sites": [["Bi", "1a", 0, 0, 0], ["In", "1f", 0, 0.5, 0.5], ["In", "1g", 0.5, 0, 0.5], ["Sb", "1e", 0.5, 0.5, 0], ["Te", "2m", 0.2565, 0, 0.7588], ["Te", "2n", 0.252, 0.5, 0.2438]], "relaxed_in": "r²SCAN+rVV10", "starting_structure": "a calculated one from the Alexandria database"}, "values": {"sites": {"Bi": {"Vzz_1e21_V_per_m2": -2.3, "asymmetry": 0.34, "Vzz_axis": "at 49° to its shortest bond (to Te)", "isotope": "209Bi", "quadrupole_coupling_size_MHz": 23.4, "highest_NQR_line_MHz": 3.87}, "In1": {"Vzz_1e21_V_per_m2": -0.56, "asymmetry": 0.33, "isotope": "115In", "quadrupole_coupling_size_MHz": 10.5, "highest_NQR_line_MHz": 1.73}, "In2": {"Vzz_1e21_V_per_m2": -0.63, "asymmetry": 0.84, "isotope": "115In", "quadrupole_coupling_size_MHz": 11.7, "highest_NQR_line_MHz": 1.83}, "Sb": {"Vzz_1e21_V_per_m2": -1.26, "asymmetry": 0.26, "isotope": "121Sb", "quadrupole_coupling_size_MHz": 16.6, "highest_NQR_line_MHz": 4.91}, "Te1": {"Vzz_1e21_V_per_m2": -3.2, "asymmetry": 0.37}, "Te2": {"Vzz_1e21_V_per_m2": 3.11, "asymmetry": 0.09}}}, "ground_state": {"method": "r²SCAN+rVV10", "program": "dft", "energy_above_hull_meV_per_atom": 84, "magnetic_order": "none"}, "notes_on_the_results": {"notes": ["At Bi, a coarser mesh of k-points changes the gradient by 11%.", "By Löwdin's projections, Bi's p orbital along the axis of Vzz holds 0.89 electrons, and the two across it 0.89 each on average. These counts move charge from anions to cations, so they compare only between sites with like neighbours, and to about 0.03 electron. In our tests an imbalance of under 0.2 electron followed the gradient poorly.", "At In1, In2, Sb, Te1 and Te2, a coarser mesh of k-points may change the gradient by up to a quarter, or by 0.04 × 10²¹ V/m² where it is small.", "Where the asymmetry is near 1, Vzz's sign and axis say little.", "The remaining notes are on the crystal's structure and ground state.", "The ground state's bands, in r²SCAN+rVV10, touch or overlap only slightly, and that functional can close a real gap.", "Spin–orbit coupling takes the ground state's density of states at the Fermi level from 0.04 to 0.09 per eV per atom."]}, "run_times": {"this_property": ["r²SCAN+rVV10 single point with electric field gradients, 2 runs (8 atoms, 800 eV cutoff): 73 s (686 k-points) and 2.1 min (1,458 k-points) on 16 vCPUs (AMD EPYC).", "r²SCAN+rVV10 single point (8 atoms, 336 k-points): 18 s on 16 vCPUs (AMD EPYC).", "Together these used 57 vCPU-minutes."]}}